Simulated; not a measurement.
{"formula": "Rb3PaNp3S8", "space_group": "R-3m", "property": "band gap", "method": {"name": "HSE06, without phonons or spin–orbit coupling", "program": "dft", "known_error": "We have no test on such magnets, and in our tests on four magnetic dioxides of actinides HSE06 missed the measured gap by 0.3 eV on average."}, "notes": ["HSE06 with spin–orbit coupling isn't set up here for magnets.", "Spin–orbit coupling, which is left out, splits a partly filled f shell, and may change this gap markedly.", "The remaining notes are on the crystal's structure and ground state.", "Few compounds of Pa have been made, so a missing competing phase is likelier than usual.", "A partly filled 5f shell has several states in r²SCAN, and a calculation can end in one that is up to 0.1 eV per atom above the lowest, with another gap and another ranking of the magnetic orders.", "The ground state's moments on protactinium and neptunium are the spins alone, without the orbital moments that spin–orbit coupling brings. The real moments on protactinium and neptunium, and their order, may be quite different, or they may vanish.", "r²SCAN puts the filled 5f levels of protactinium and neptunium too high and the empty ones too low, so the real gap may be much wider than r²SCAN's.", "The ground state's two gaps alone don't show whether spin–orbit coupling has inverted the bands.", "r²SCAN+rVV10 can choose the wrong magnetic order, or give one to a crystal that really has none."], "caution": "Some of these results are doubtful; see the notes after them.", "structure": {"cell": {"a": 8.267, "c": 23.036}, "sites": [["Rb", "9d", 0.5, 0, 0.5], ["Pa", "3a", 0, 0, 0], ["Np", "9e", 0.5, 0, 0], ["S", "6c", 0, 0, 0.2684], ["S", "18h", 0.1627, 0.8373, 0.0636]], "relaxed_in": "r²SCAN+rVV10", "starting_structure": "a calculated one from the Alexandria database"}, "values": {"band_gap_eV": 1.41, "gap_type": "direct", "valence_top_at": "Γ", "conduction_bottom_at": "Γ", "least_direct_gap_eV": 1.41, "band_gap_with_spin_orbit_eV": null}, "ground_state": {"method": "r²SCAN+rVV10", "program": "dft", "energy_above_hull_meV_per_atom": 12, "band_gap_eV": 0.29, "band_gap_with_spin_orbit_eV": 0.14, "magnetic_order": "ferromagnetic", "kind_of_order_is_decided_in_this_method": false}, "notes_on_the_results": {"notes": ["Both edges belong to the majority spin.", "HSE06's state is the lower of two that were found with the d or f orbitals filled differently, by 13 meV per atom.", "The remaining notes are on the crystal's structure and ground state.", "The magnetic order is undecided, since the lowest states are too close to rank with confidence.", "The gap depends on the order: in r²SCAN+rVV10 and on the same k-points, another state, with opposed spins and no net moment, has a gap that is 0.12 eV wider.", "A run with spin–orbit coupling can settle in several states, so it was started both afresh and from the saved density of a run without the coupling. The start from the density gives the values with the coupling, since it ended 106 meV per Pa or Np atom below the fresh start, which had a gap of 0.20 eV. These starts can't rule out a still lower state. Each run that read the density was on the DFT code, and its time includes a repeat of the run that saved it."]}, "run_times": {"this_property": ["HSE06 single point with band energies, 2 runs (15 atoms, 16 k-points, bands at 3 k-points, spin-polarised): 5.9 to 8.1 min each on 16 vCPUs (Intel Xeon).", "PBEsol+U single point, with its SCF unconverged (15 atoms, 9 k-points, spin-polarised): 45 s on 4 vCPUs (Intel Xeon).", "PBEsol+U single point, 2 runs (15 atoms, 9 k-points, spin-polarised): 80 s to 3.8 min each on 4 vCPUs (Intel Xeon).", "PBEsol+U search for the lowest filling of the orbitals (15 atoms, 9 k-points, spin-polarised, light settings): 3.5 min on 4 vCPUs (Intel Xeon).", "Together these used 4.3 vCPU-hours."]}}